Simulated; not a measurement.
{"material": "amorphous Ti₀.₆Ga₀.₄O₁.₈ on 4H-SiC", "family": "amorphous insulators on GaN and silicon carbide", "design": {"channel": "4H-SiC", "host": "Ti", "guest": "Ga", "share": 0.4, "nitrogen": 0}, "what": "one periodic stack of amorphous Ti₀.₆Ga₀.₄O₁.₈ and 4H-SiC(0001), with two interfaces", "formula": "Ga14Ti21C120H24O75Si120", "method": "Quenched from the melt with the learned potential PET-MAD, and partly relaxed in r²SCAN with the channel's inner planes held. The barriers use this stack's line-up, HSE06 edges for the channel, and dielectric-dependent PBE0 edges for the vibrating glass. The channel is two mirrored halves, whose backs are capped with hydrogen and face each other across a gap.", "check_against_measurements": {"summary": "Barriers for holes were compared with 18 photoemission values from three groups, mostly of simple oxides on GaN. A change of insulator within one group's values was 0.63 eV off, against 1.03 eV for predicting no change, but among the metal oxides alone it was hardly better than predicting no change. Barriers for electrons failed the same check (1.6 eV off, no better than no change), and oxynitrides, the interface's own dipole and the other properties are unchecked.", "properties": {"barrier for holes": {"bar": "missed, with an error in a change of 0.63 eV, where 0.5 was allowed and predicting no change gives 1.03", "least_change_taken_as_resolved": "0.65 eV"}}, "failed": {"barrier for electrons": "an error in a change of 1.63 eV, against a bar of 0.50 and 1.60 for predicting no change"}}, "known_limit": "Against 12 measured cases on GaN and SiC, ten of this method's conduction edges were within about 0.8 eV, as often high as low. MgO's was about 3 eV too low, and that of an oxide of Al and Ti 1.5 eV too high. So a change in the barrier for electrons between insulators was no better than predicting none.", "caveats": ["By our own rule, a cell is partly crystallised if its cations' strongest Bragg peak is over half a perfect crystal's. Glassy ones have 0.15 to 0.4 of it, and some lie between.", "The hybrid's gaps of these glasses can miss those of real films by about 2 eV either way. Silica's is 9.9 eV against a measured 8.9 (Afanas'ev and Stesmans, 2000), and MgO's barriers on GaN are 2.3 eV for holes and 0.1 for electrons, against a measured 1.2 and 2.8 (Supardan and colleagues, 2019)."], "quench_ps": 13.8, "partly_crystallised": false, "strongest_bragg_peak_of_the_cations": 0.311, "barriers_ev": {"electrons": 0.082, "holes": 1.938}, "r2scan_gap_at_one_k_point_ev": 1.459, "largest_force_left_ev_angstrom": 0.777, "structure_from_learned_potential": {"lattice_angstrom": [[9.228, 5.328, 0.0], [-9.228, 5.328, 0.0], [0.0, 0.0, 44.956]], "sites_fractional": [["Si", 0.0002, 0.4985, 0.6104], ["Si", 0.1647, 0.8395, 0.6119], ["Si", 0.9996, 0.0013, 0.6073], ["Si", 0.1655, 0.3341, 0.6088], ["Si", 0.337, 0.6683, 0.6113], ["Si", 0.3372, 0.1686, 0.6106], ["Si", 0.4992, 0.5005, 0.6101], ["Si", 0.6677, 0.8377, 0.6091], ["Si", 0.5031, 0.0022, 0.6093], ["Si", 0.6675, 0.3337, 0.6091], ["Si", 0.8335, 0.6683, 0.6091], ["Si", 0.834, 0.1692, 0.6079], ["C", 0.1682, 0.6706, 0.5984], ["C", 0.3338, 0.0004, 0.5966], ["C", 0.1697, 0.1682, 0.5959], ["C", 0.3336, 0.502, 0.596], ["C", 0.4995, 0.8342, 0.5957], ["C", 0.5013, 0.3356, 0.5957], ["C", 0.6655, 0.6683, 0.5961], ["C", 0.8334, 0.0023, 0.5943], ["C", 0.6669, 0.1678, 0.5948], ["C", 0.8346, 0.5007, 0.5959], ["C", 0.0006, 0.8346, 0.595], ["C", 0.0002, 0.3344, 0.5945], ["Si", 0.1671, 0.6677, 0.5548], ["Si", 0.333, 0.9997, 0.5541], ["Si", 0.1676, 0.1671, 0.5537], ["Si", 0.3335, 0.5007, 0.5538], ["Si", 0.4995, 0.8331, 0.5537], ["Si", 0.5, 0.3337, 0.5538], ["Si", 0.6661, 0.6668, 0.5539], ["Si", 0.8331, 0.0003, 0.553], ["Si", 0.6665, 0.1668, 0.5532], ["Si", 0.8336, 0.4999, 0.5538], ["Si", 0.0005, 0.8333, 0.5534], ["Si", 0.9999, 0.3337, 0.5532], ["C", 0.1667, 0.5, 0.5397], ["C", 0.3333, 0.8333, 0.5397], ["C", 0.1667, 1.0, 0.5397], ["C", 0.3333, 0.3333, 0.5397], ["C", 0.5, 0.6667, 0.5397], ["C", 0.5, 0.1667, 0.5397], ["C", 0.6667, 0.5, 0.5397], ["C", 0.8333, 0.8333, 0.5397], ["C", 0.6667, 1.0, 0.5397], ["C", 0.8333, 0.3333, 0.5397], ["C", 0.0, 0.6667, 0.5397], ["C", 0.0, 0.1667, 0.5397], ["Si", 0.1667, 0.5, 0.4976], ["Si", 0.3333, 0.8333, 0.4976], ["Si", 0.1667, 1.0, 0.4976], ["Si", 0.3333, 0.3333, 0.4976], ["Si", 0.5, 0.6667, 0.4976], ["Si", 0.5, 0.1667, 0.4976], ["Si", 0.6667, 0.5, 0.4976], ["Si", 0.8333, 0.8333, 0.4976], ["Si", 0.6667, 1.0, 0.4976], ["Si", 0.8333, 0.3333, 0.4976], ["Si", 0.0, 0.6667, 0.4976], ["Si", 0.0, 0.1667, 0.4976], ["C", 0.1667, 0.6667, 0.4835], ["C", 0.3333, 0.0, 0.4835], ["C", 0.1667, 0.1667, 0.4835], ["C", 0.3333, 0.5, 0.4835], ["C", 0.5, 0.8333, 0.4835], ["C", 0.5, 0.3333, 0.4835], ["C", 0.6667, 0.6667, 0.4835], ["C", 0.8333, 0.0, 0.4835], ["C", 0.6667, 0.1667, 0.4835], ["C", 0.8333, 0.5, 0.4835], ["C", 0.0, 0.8333, 0.4835], ["C", 0.0, 0.3333, 0.4835], ["Si", 0.1667, 0.6667, 0.4415], ["Si", 0.3333, 0.0, 0.4415], ["Si", 0.1667, 0.1667, 0.4415], ["Si", 0.3333, 0.5, 0.4415], ["Si", 0.5, 0.8333, 0.4415], ["Si", 0.5, 0.3333, 0.4415], ["Si", 0.6667, 0.6667, 0.4415], ["Si", 0.8333, 0.0, 0.4415], ["Si", 0.6667, 0.1667, 0.4415], ["Si", 0.8333, 0.5, 0.4415], ["Si", 0.0, 0.8333, 0.4415], ["Si", 0.0, 0.3333, 0.4415], ["C", 1.0, 0.5, 0.4277], ["C", 0.1667, 0.8333, 0.4277], ["C", 0.0, 0.0, 0.4277], ["C", 0.1667, 0.3333, 0.4277], ["C", 0.3333, 0.6667, 0.4277], ["C", 0.3333, 0.1667, 0.4277], ["C", 0.5, 0.5, 0.4277], ["C", 0.6667, 0.8333, 0.4277], ["C", 0.5, 1.0, 0.4277], ["C", 0.6667, 0.3333, 0.4277], ["C", 0.8333, 0.6667, 0.4277], ["C", 0.8333, 0.1667, 0.4277], ["Si", 1.0, 0.5, 0.3855], ["Si", 0.1667, 0.8333, 0.3855], ["Si", 0.0, 0.0, 0.3855], ["Si", 0.1667, 0.3333, 0.3855], ["Si", 0.3333, 0.6667, 0.3855], ["Si", 0.3333, 0.1667, 0.3855], ["Si", 0.5, 0.5, 0.3855], ["Si", 0.6667, 0.8333, 0.3855], ["Si", 0.5, 1.0, 0.3855], ["Si", 0.6667, 0.3333, 0.3855], ["Si", 0.8333, 0.6667, 0.3855], ["Si", 0.8333, 0.1667, 0.3855], ["C", 0.1667, 0.6667, 0.3715], ["C", 0.3333, 0.0, 0.3715], ["C", 0.1667, 0.1667, 0.3715], ["C", 0.3333, 0.5, 0.3715], ["C", 0.5, 0.8333, 0.3715], ["C", 0.5, 0.3333, 0.3715], ["C", 0.6667, 0.6667, 0.3715], ["C", 0.8333, 0.0, 0.3715], ["C", 0.6667, 0.1667, 0.3715], ["C", 0.8333, 0.5, 0.3715], ["C", 0.0, 0.8333, 0.3715], ["C", 0.0, 0.3333, 0.3715], ["H", 0.1667, 0.6667, 0.3477], ["H", 0.3333, 0.0, 0.3477], ["H", 0.1667, 0.1667, 0.3477], ["H", 0.3333, 0.5, 0.3477], ["H", 0.5, 0.8333, 0.3477], ["H", 0.5, 0.3333, 0.3477], ["H", 0.6667, 0.6667, 0.3477], ["H", 0.8333, 0.0, 0.3477], ["H", 0.6667, 0.1667, 0.3477], ["H", 0.8333, 0.5, 0.3477], ["H", 0.0, 0.8333, 0.3477], ["H", 0.0, 0.3333, 0.3477], ["Si", 0.9997, 0.5019, 0.0011], ["Si", 0.1714, 0.84, 0.0013], ["Si", 0.0032, 0.0092, 0.9985], ["Si", 0.1694, 0.3387, 0.0013], ["Si", 0.3334, 0.6682, 0.0003], ["Si", 0.335, 0.1676, 0.9994], ["Si", 0.4971, 0.5055, 0.9973], ["Si", 0.6717, 0.8386, 0.9988], ["Si", 0.5037, 0.0036, 0.0001], ["Si", 0.6708, 0.3377, 0.9998], ["Si", 0.8378, 0.6708, 0.9996], ["Si", 0.8347, 0.1715, 0.0004], ["C", 0.1669, 0.6704, 0.0141], ["C", 0.3368, 0.0043, 0.0143], ["C", 0.1707, 0.1711, 0.0137], ["C", 0.3349, 0.5035, 0.0148], ["C", 0.5026, 0.8356, 0.0133], ["C", 0.5009, 0.3375, 0.0115], ["C", 0.6677, 0.6685, 0.0122], ["C", 0.8362, 0.005, 0.0136], ["C", 0.6682, 0.17, 0.0144], ["C", 0.8346, 0.5032, 0.0148], ["C", 0.0034, 0.8408, 0.0134], ["C", 0.0019, 0.3367, 0.0144], ["Si", 0.1665, 0.6671, 0.0562], ["Si", 0.3339, 0.0009, 0.0562], ["Si", 0.1675, 0.1671, 0.0559], ["Si", 0.3341, 0.5006, 0.0562], ["Si", 0.5008, 0.8336, 0.0556], ["Si", 0.4999, 0.3344, 0.0551], ["Si", 0.6663, 0.6666, 0.0551], ["Si", 0.8338, 0.0007, 0.0557], ["Si", 0.667, 0.1672, 0.056], ["Si", 0.8334, 0.5005, 0.0562], ["Si", 0.0004, 0.8348, 0.0557], ["Si", 0.0002, 0.3339, 0.0563], ["C", 0.1667, 0.5, 0.0699], ["C", 0.3333, 0.8333, 0.0699], ["C", 0.1667, 1.0, 0.0699], ["C", 0.3333, 0.3333, 0.0699], ["C", 0.5, 0.6667, 0.0699], ["C", 0.5, 0.1667, 0.0699], ["C", 0.6667, 0.5, 0.0699], ["C", 0.8333, 0.8333, 0.0699], ["C", 0.6667, 1.0, 0.0699], ["C", 0.8333, 0.3333, 0.0699], ["C", 0.0, 0.6667, 0.0699], ["C", 0.0, 0.1667, 0.0699], ["Si", 0.1667, 0.5, 0.112], ["Si", 0.3333, 0.8333, 0.112], ["Si", 0.1667, 1.0, 0.112], ["Si", 0.3333, 0.3333, 0.112], ["Si", 0.5, 0.6667, 0.112], ["Si", 0.5, 0.1667, 0.112], ["Si", 0.6667, 0.5, 0.112], ["Si", 0.8333, 0.8333, 0.112], ["Si", 0.6667, 1.0, 0.112], ["Si", 0.8333, 0.3333, 0.112], ["Si", 0.0, 0.6667, 0.112], ["Si", 0.0, 0.1667, 0.112], ["C", 0.1667, 0.6667, 0.126], ["C", 0.3333, 0.0, 0.126], ["C", 0.1667, 0.1667, 0.126], ["C", 0.3333, 0.5, 0.126], ["C", 0.5, 0.8333, 0.126], ["C", 0.5, 0.3333, 0.126], ["C", 0.6667, 0.6667, 0.126], ["C", 0.8333, 0.0, 0.126], ["C", 0.6667, 0.1667, 0.126], ["C", 0.8333, 0.5, 0.126], ["C", 0.0, 0.8333, 0.126], ["C", 0.0, 0.3333, 0.126], ["Si", 0.1667, 0.6667, 0.168], ["Si", 0.3333, 0.0, 0.168], ["Si", 0.1667, 0.1667, 0.168], ["Si", 0.3333, 0.5, 0.168], ["Si", 0.5, 0.8333, 0.168], ["Si", 0.5, 0.3333, 0.168], ["Si", 0.6667, 0.6667, 0.168], ["Si", 0.8333, 0.0, 0.168], ["Si", 0.6667, 0.1667, 0.168], ["Si", 0.8333, 0.5, 0.168], ["Si", 0.0, 0.8333, 0.168], ["Si", 0.0, 0.3333, 0.168], ["C", 1.0, 0.5, 0.1819], ["C", 0.1667, 0.8333, 0.1819], ["C", 0.0, 0.0, 0.1819], ["C", 0.1667, 0.3333, 0.1819], ["C", 0.3333, 0.6667, 0.1819], ["C", 0.3333, 0.1667, 0.1819], ["C", 0.5, 0.5, 0.1819], ["C", 0.6667, 0.8333, 0.1819], ["C", 0.5, 1.0, 0.1819], ["C", 0.6667, 0.3333, 0.1819], ["C", 0.8333, 0.6667, 0.1819], ["C", 0.8333, 0.1667, 0.1819], ["Si", 1.0, 0.5, 0.224], ["Si", 0.1667, 0.8333, 0.224], ["Si", 0.0, 0.0, 0.224], ["Si", 0.1667, 0.3333, 0.224], ["Si", 0.3333, 0.6667, 0.224], ["Si", 0.3333, 0.1667, 0.224], ["Si", 0.5, 0.5, 0.224], ["Si", 0.6667, 0.8333, 0.224], ["Si", 0.5, 1.0, 0.224], ["Si", 0.6667, 0.3333, 0.224], ["Si", 0.8333, 0.6667, 0.224], ["Si", 0.8333, 0.1667, 0.224], ["C", 0.1667, 0.6667, 0.2381], ["C", 0.3333, 0.0, 0.2381], ["C", 0.1667, 0.1667, 0.2381], ["C", 0.3333, 0.5, 0.2381], ["C", 0.5, 0.8333, 0.2381], ["C", 0.5, 0.3333, 0.2381], ["C", 0.6667, 0.6667, 0.2381], ["C", 0.8333, 0.0, 0.2381], ["C", 0.6667, 0.1667, 0.2381], ["C", 0.8333, 0.5, 0.2381], ["C", 0.0, 0.8333, 0.2381], ["C", 0.0, 0.3333, 0.2381], ["H", 0.1667, 0.6667, 0.2619], ["H", 0.3333, 0.0, 0.2619], ["H", 0.1667, 0.1667, 0.2619], ["H", 0.3333, 0.5, 0.2619], ["H", 0.5, 0.8333, 0.2619], ["H", 0.5, 0.3333, 0.2619], ["H", 0.6667, 0.6667, 0.2619], ["H", 0.8333, 0.0, 0.2619], ["H", 0.6667, 0.1667, 0.2619], ["H", 0.8333, 0.5, 0.2619], ["H", 0.0, 0.8333, 0.2619], ["H", 0.0, 0.3333, 0.2619], ["Ga", 0.4935, 0.8475, 0.6738], ["O", 0.8343, 0.67, 0.6446], ["O", 0.1952, 0.4825, 0.8565], ["O", 0.9829, 0.9955, 0.6435], ["O", 0.4903, 0.2492, 0.9007], ["Ga", 0.644, 0.1556, 0.7906], ["Ti", 0.2461, 0.3473, 0.8525], ["O", 0.9907, 0.5012, 0.9641], ["O", 0.7667, 0.2046, 0.7551], ["O", 0.7984, 0.326, 0.806], ["O", 0.5116, 0.7025, 0.6967], ["O", 0.4425, 0.411, 0.8584], ["Ti", 0.8313, 0.1941, 0.8838], ["O", 0.9122, 0.3473, 0.858], ["O", 0.2585, 0.268, 0.7505], ["O", 0.998, 0.6014, 0.8596], ["Ti", 0.8317, 0.1306, 0.7263], ["O", 0.7512, 0.5927, 0.8559], ["O", 0.8731, 0.0496, 0.8991], ["O", 0.2029, 0.0672, 0.702], ["O", 0.1804, 0.448, 0.696], ["O", 0.5913, 0.4618, 0.7983], ["O", 0.6602, 0.3202, 0.6454], ["O", 0.1744, 0.3408, 0.9646], ["O", 0.6607, 0.0828, 0.8604], ["Ti", 0.3213, 0.0199, 0.6793], ["O", 0.6711, 0.4664, 0.6953], ["O", 0.2699, 0.6042, 0.9079], ["O", 0.6332, 0.3222, 0.8507], ["O", 0.8443, 0.3134, 0.6972], ["O", 0.3516, 0.1683, 0.6467], ["Ga", 0.4083, 0.7853, 0.894], ["Ti", 0.467, 0.3005, 0.8171], ["Ti", 0.8468, 0.9921, 0.6681], ["O", 0.366, 0.3623, 0.6942], ["Ga", 0.8429, 0.7526, 0.8295], ["O", 0.9927, 0.6622, 0.7004], ["Ti", 0.3114, 0.5007, 0.9398], ["O", 0.7637, 0.5, 0.9055], ["O", 0.0118, 0.1977, 0.7404], ["Ga", 0.0164, 0.0124, 0.8799], ["O", 0.5158, 0.0066, 0.6461], ["Ga", 0.6764, 0.1778, 0.6707], ["O", 0.8447, 0.8459, 0.6923], ["O", 0.3218, 0.1448, 0.9613], ["Ga", 0.0153, 0.6751, 0.9481], ["O", 0.691, 0.8523, 0.963], ["O", 0.4211, 0.8055, 0.8539], ["Ga", 0.8421, 0.4897, 0.7103], ["Ga", 0.5986, 0.9098, 0.8396], ["Ga", 0.914, 0.3948, 0.7729], ["O", 0.4987, 0.0072, 0.9642], ["Ti", 0.8175, 0.318, 0.9405], ["O", 0.6362, 0.9844, 0.7995], ["Ti", 0.7954, 0.9426, 0.7903], ["O", 0.7423, 0.8658, 0.831], ["O", 0.0863, 0.1816, 0.8596], ["O", 0.688, 0.3413, 0.9637], ["O", 0.5847, 0.8069, 0.9056], ["Ga", 0.9714, 0.7642, 0.6722], ["O", 0.1587, 0.3394, 0.6448], ["Ti", 0.52, 0.3494, 0.6749], ["O", 0.0027, 0.4807, 0.6465], ["Ti", 0.1806, 0.1723, 0.9382], ["O", 0.1547, 0.8628, 0.6488], ["Ti", 0.187, 0.2257, 0.7138], ["O", 0.055, 0.6777, 0.9094], ["O", 0.3177, 0.6486, 0.9646], ["O", 0.9803, 0.8517, 0.8587], ["O", 0.7042, 0.1945, 0.911], ["O", 0.6725, 0.8611, 0.6454], ["Ti", 0.7513, 0.8804, 0.9239], ["O", 0.8856, 0.6025, 0.8081], ["O", 0.8327, 0.1702, 0.6448], ["O", 0.1804, 0.842, 0.9636], ["O", 0.9784, 0.16, 0.6893], ["O", 0.0173, 0.038, 0.9625], ["O", 0.088, 0.4092, 0.7792], ["O", 0.6841, 0.6387, 0.7416], ["Ti", 0.0285, 0.3563, 0.672], ["O", 0.9745, 0.3674, 0.9112], ["Ti", 0.8338, 0.4636, 0.8376], ["O", 0.1482, 0.0468, 0.91], ["Ti", 0.8995, 0.6771, 0.8887], ["O", 0.3622, 0.6729, 0.6482], ["O", 0.4703, 0.5091, 0.961], ["Ti", 0.4934, 0.113, 0.8751], ["O", 0.4887, 0.178, 0.7927], ["O", 0.9668, 0.0991, 0.7942], ["O", 0.69, 0.0166, 0.6922], ["O", 0.2639, 0.3414, 0.9144], ["Ga", 0.3665, 0.5273, 0.6761], ["Ti", 0.0799, 0.5128, 0.8829], ["O", 0.8376, 0.1909, 0.9641], ["Ti", 0.1317, 0.2665, 0.7798], ["O", 0.8297, 0.7866, 0.7881], ["Ga", 0.3496, 0.9903, 0.9423], ["O", 0.3855, 0.9484, 0.9047], ["O", 0.7492, 0.9349, 0.7456], ["O", 0.848, 0.7923, 0.9106], ["O", 0.5103, 0.1767, 0.6904], ["O", 0.3817, 0.1098, 0.8479], ["O", 0.2748, 0.3042, 0.8115], ["Ga", 0.7563, 0.5834, 0.7755], ["O", 0.8449, 0.4958, 0.7519], ["Ti", 0.6865, 0.7701, 0.7197], ["Ti", 0.5948, 0.4173, 0.8816], ["O", 0.4901, 0.4892, 0.6467], ["O", 0.8595, 0.6766, 0.964], ["O", 0.3582, 0.8852, 0.6924]]}, "structure_after_r2scan": {"lattice_angstrom": [[9.228, 5.328, 0.0], [-9.228, 5.328, 0.0], [0.0, 0.0, 44.956]], "sites_fractional": [["Si", 0.9991, 0.5022, 0.6101], ["Si", 0.1674, 0.8368, 0.6097], ["Si", 0.9983, 0.0001, 0.6084], ["Si", 0.1654, 0.3374, 0.6096], ["Si", 0.3361, 0.6675, 0.6101], ["Si", 0.3344, 0.1664, 0.6103], ["Si", 0.4962, 0.4974, 0.6099], ["Si", 0.6656, 0.8367, 0.6094], ["Si", 0.5012, 0.0015, 0.6091], ["Si", 0.6645, 0.3324, 0.6093], ["Si", 0.8327, 0.6678, 0.6097], ["Si", 0.8323, 0.1686, 0.6082], ["C", 0.1681, 0.6688, 0.5968], ["C", 0.3338, 0.0006, 0.5958], ["C", 0.1672, 0.1689, 0.5968], ["C", 0.3329, 0.5011, 0.5955], ["C", 0.4991, 0.8343, 0.5955], ["C", 0.4991, 0.3336, 0.5956], ["C", 0.6645, 0.6674, 0.597], ["C", 0.8324, 0.0014, 0.5949], ["C", 0.6661, 0.1674, 0.5951], ["C", 0.832, 0.5002, 0.5959], ["C", 0.0004, 0.8344, 0.5953], ["C", 0.9988, 0.3355, 0.5955], ["Si", 0.167, 0.667, 0.5541], ["Si", 0.3333, 0.9999, 0.5537], ["Si", 0.1671, 0.1673, 0.554], ["Si", 0.3333, 0.5002, 0.5536], ["Si", 0.4996, 0.8333, 0.5535], ["Si", 0.4997, 0.3334, 0.5537], ["Si", 0.666, 0.6666, 0.5541], ["Si", 0.8329, 0.0001, 0.5532], ["Si", 0.6665, 0.1667, 0.5533], ["Si", 0.833, 0.4998, 0.5538], ["Si", 0.0002, 0.8333, 0.5535], ["Si", 0.9997, 0.3339, 0.5536], ["C", 0.1667, 0.5, 0.5397], ["C", 0.3333, 0.8333, 0.5397], ["C", 0.1667, 1.0, 0.5397], ["C", 0.3333, 0.3333, 0.5397], ["C", 0.5, 0.6667, 0.5397], ["C", 0.5, 0.1667, 0.5397], ["C", 0.6667, 0.5, 0.5397], ["C", 0.8333, 0.8333, 0.5397], ["C", 0.6667, 1.0, 0.5397], ["C", 0.8333, 0.3333, 0.5397], ["C", 0.0, 0.6667, 0.5397], ["C", 0.0, 0.1667, 0.5397], ["Si", 0.1667, 0.5, 0.4976], ["Si", 0.3333, 0.8333, 0.4976], ["Si", 0.1667, 1.0, 0.4976], ["Si", 0.3333, 0.3333, 0.4976], ["Si", 0.5, 0.6667, 0.4976], ["Si", 0.5, 0.1667, 0.4976], ["Si", 0.6667, 0.5, 0.4976], ["Si", 0.8333, 0.8333, 0.4976], ["Si", 0.6667, 1.0, 0.4976], ["Si", 0.8333, 0.3333, 0.4976], ["Si", 0.0, 0.6667, 0.4976], ["Si", 0.0, 0.1667, 0.4976], ["C", 0.1667, 0.6667, 0.4835], ["C", 0.3333, 0.0, 0.4835], ["C", 0.1667, 0.1667, 0.4835], ["C", 0.3333, 0.5, 0.4835], ["C", 0.5, 0.8333, 0.4835], ["C", 0.5, 0.3333, 0.4835], ["C", 0.6667, 0.6667, 0.4835], ["C", 0.8333, 0.0, 0.4835], ["C", 0.6667, 0.1667, 0.4835], ["C", 0.8333, 0.5, 0.4835], ["C", 0.0, 0.8333, 0.4835], ["C", 0.0, 0.3333, 0.4835], ["Si", 0.1667, 0.6667, 0.4415], ["Si", 0.3333, 0.0, 0.4415], ["Si", 0.1667, 0.1667, 0.4415], ["Si", 0.3333, 0.5, 0.4415], ["Si", 0.5, 0.8333, 0.4415], ["Si", 0.5, 0.3333, 0.4415], ["Si", 0.6667, 0.6667, 0.4415], ["Si", 0.8333, 0.0, 0.4415], ["Si", 0.6667, 0.1667, 0.4415], ["Si", 0.8333, 0.5, 0.4415], ["Si", 0.0, 0.8333, 0.4415], ["Si", 0.0, 0.3333, 0.4415], ["C", 1.0, 0.5, 0.4277], ["C", 0.1667, 0.8333, 0.4277], ["C", 0.0, 0.0, 0.4277], ["C", 0.1667, 0.3333, 0.4277], ["C", 0.3333, 0.6667, 0.4277], ["C", 0.3333, 0.1667, 0.4277], ["C", 0.5, 0.5, 0.4277], ["C", 0.6667, 0.8333, 0.4277], ["C", 0.5, 1.0, 0.4277], ["C", 0.6667, 0.3333, 0.4277], ["C", 0.8333, 0.6667, 0.4277], ["C", 0.8333, 0.1667, 0.4277], ["Si", 1.0, 0.5, 0.3855], ["Si", 0.1667, 0.8333, 0.3855], ["Si", 0.0, 0.0, 0.3855], ["Si", 0.1667, 0.3333, 0.3855], ["Si", 0.3333, 0.6667, 0.3855], ["Si", 0.3333, 0.1667, 0.3855], ["Si", 0.5, 0.5, 0.3855], ["Si", 0.6667, 0.8333, 0.3855], ["Si", 0.5, 1.0, 0.3855], ["Si", 0.6667, 0.3333, 0.3855], ["Si", 0.8333, 0.6667, 0.3855], ["Si", 0.8333, 0.1667, 0.3855], ["C", 0.1667, 0.6667, 0.3715], ["C", 0.3333, 0.0, 0.3715], ["C", 0.1667, 0.1667, 0.3715], ["C", 0.3333, 0.5, 0.3715], ["C", 0.5, 0.8333, 0.3715], ["C", 0.5, 0.3333, 0.3715], ["C", 0.6667, 0.6667, 0.3715], ["C", 0.8333, 0.0, 0.3715], ["C", 0.6667, 0.1667, 0.3715], ["C", 0.8333, 0.5, 0.3715], ["C", 0.0, 0.8333, 0.3715], ["C", 0.0, 0.3333, 0.3715], ["H", 0.1667, 0.6667, 0.3477], ["H", 0.3333, 0.0, 0.3477], ["H", 0.1667, 0.1667, 0.3477], ["H", 0.3333, 0.5, 0.3477], ["H", 0.5, 0.8333, 0.3477], ["H", 0.5, 0.3333, 0.3477], ["H", 0.6667, 0.6667, 0.3477], ["H", 0.8333, 0.0, 0.3477], ["H", 0.6667, 0.1667, 0.3477], ["H", 0.8333, 0.5, 0.3477], ["H", 0.0, 0.8333, 0.3477], ["H", 0.0, 0.3333, 0.3477], ["Si", 0.9965, 0.4964, 0.0009], ["Si", 0.1677, 0.8347, 0.0013], ["Si", 0.001, 0.0053, 0.9996], ["Si", 0.1675, 0.3343, 0.0014], ["Si", 0.3307, 0.6636, 0.9995], ["Si", 0.3317, 0.1633, 0.9997], ["Si", 0.496, 0.5016, 0.9978], ["Si", 0.6686, 0.8343, 0.9991], ["Si", 0.5007, 0.9999, 0.0001], ["Si", 0.6682, 0.3334, 0.0001], ["Si", 0.8359, 0.6672, 1.0], ["Si", 0.8322, 0.167, 0.0012], ["C", 0.1647, 0.6658, 0.0138], ["C", 0.3339, 0.0002, 0.0142], ["C", 0.1691, 0.1681, 0.0142], ["C", 0.333, 0.5003, 0.0147], ["C", 0.4997, 0.8319, 0.013], ["C", 0.4987, 0.3335, 0.0116], ["C", 0.6662, 0.6656, 0.0124], ["C", 0.8331, 0.0006, 0.0139], ["C", 0.6655, 0.1661, 0.0146], ["C", 0.8324, 0.4994, 0.0148], ["C", 0.0014, 0.8371, 0.0138], ["C", 0.0003, 0.3328, 0.0144], ["Si", 0.1661, 0.6662, 0.0559], ["Si", 0.3333, 0.0002, 0.0561], ["Si", 0.1674, 0.1668, 0.0561], ["Si", 0.3337, 0.5002, 0.0561], ["Si", 0.5, 0.8328, 0.0554], ["Si", 0.4995, 0.3335, 0.0551], ["Si", 0.6661, 0.666, 0.0552], ["Si", 0.8331, 0.9998, 0.0558], ["Si", 0.6664, 0.1664, 0.0561], ["Si", 0.833, 0.4997, 0.0562], ["Si", 0.0002, 0.8342, 0.0558], ["Si", 0.0001, 0.3334, 0.0563], ["C", 0.1667, 0.5, 0.0699], ["C", 0.3333, 0.8333, 0.0699], ["C", 0.1667, 1.0, 0.0699], ["C", 0.3333, 0.3333, 0.0699], ["C", 0.5, 0.6667, 0.0699], ["C", 0.5, 0.1667, 0.0699], ["C", 0.6667, 0.5, 0.0699], ["C", 0.8333, 0.8333, 0.0699], ["C", 0.6667, 1.0, 0.0699], ["C", 0.8333, 0.3333, 0.0699], ["C", 0.0, 0.6667, 0.0699], ["C", 0.0, 0.1667, 0.0699], ["Si", 0.1667, 0.5, 0.112], ["Si", 0.3333, 0.8333, 0.112], ["Si", 0.1667, 1.0, 0.112], ["Si", 0.3333, 0.3333, 0.112], ["Si", 0.5, 0.6667, 0.112], ["Si", 0.5, 0.1667, 0.112], ["Si", 0.6667, 0.5, 0.112], ["Si", 0.8333, 0.8333, 0.112], ["Si", 0.6667, 1.0, 0.112], ["Si", 0.8333, 0.3333, 0.112], ["Si", 0.0, 0.6667, 0.112], ["Si", 0.0, 0.1667, 0.112], ["C", 0.1667, 0.6667, 0.126], ["C", 0.3333, 0.0, 0.126], ["C", 0.1667, 0.1667, 0.126], ["C", 0.3333, 0.5, 0.126], ["C", 0.5, 0.8333, 0.126], ["C", 0.5, 0.3333, 0.126], ["C", 0.6667, 0.6667, 0.126], ["C", 0.8333, 0.0, 0.126], ["C", 0.6667, 0.1667, 0.126], ["C", 0.8333, 0.5, 0.126], ["C", 0.0, 0.8333, 0.126], ["C", 0.0, 0.3333, 0.126], ["Si", 0.1667, 0.6667, 0.168], ["Si", 0.3333, 0.0, 0.168], ["Si", 0.1667, 0.1667, 0.168], ["Si", 0.3333, 0.5, 0.168], ["Si", 0.5, 0.8333, 0.168], ["Si", 0.5, 0.3333, 0.168], ["Si", 0.6667, 0.6667, 0.168], ["Si", 0.8333, 0.0, 0.168], ["Si", 0.6667, 0.1667, 0.168], ["Si", 0.8333, 0.5, 0.168], ["Si", 0.0, 0.8333, 0.168], ["Si", 0.0, 0.3333, 0.168], ["C", 1.0, 0.5, 0.1819], ["C", 0.1667, 0.8333, 0.1819], ["C", 0.0, 0.0, 0.1819], ["C", 0.1667, 0.3333, 0.1819], ["C", 0.3333, 0.6667, 0.1819], ["C", 0.3333, 0.1667, 0.1819], ["C", 0.5, 0.5, 0.1819], ["C", 0.6667, 0.8333, 0.1819], ["C", 0.5, 1.0, 0.1819], ["C", 0.6667, 0.3333, 0.1819], ["C", 0.8333, 0.6667, 0.1819], ["C", 0.8333, 0.1667, 0.1819], ["Si", 1.0, 0.5, 0.224], ["Si", 0.1667, 0.8333, 0.224], ["Si", 0.0, 0.0, 0.224], ["Si", 0.1667, 0.3333, 0.224], ["Si", 0.3333, 0.6667, 0.224], ["Si", 0.3333, 0.1667, 0.224], ["Si", 0.5, 0.5, 0.224], ["Si", 0.6667, 0.8333, 0.224], ["Si", 0.5, 1.0, 0.224], ["Si", 0.6667, 0.3333, 0.224], ["Si", 0.8333, 0.6667, 0.224], ["Si", 0.8333, 0.1667, 0.224], ["C", 0.1667, 0.6667, 0.2381], ["C", 0.3333, 0.0, 0.2381], ["C", 0.1667, 0.1667, 0.2381], ["C", 0.3333, 0.5, 0.2381], ["C", 0.5, 0.8333, 0.2381], ["C", 0.5, 0.3333, 0.2381], ["C", 0.6667, 0.6667, 0.2381], ["C", 0.8333, 0.0, 0.2381], ["C", 0.6667, 0.1667, 0.2381], ["C", 0.8333, 0.5, 0.2381], ["C", 0.0, 0.8333, 0.2381], ["C", 0.0, 0.3333, 0.2381], ["H", 0.1667, 0.6667, 0.2619], ["H", 0.3333, 0.0, 0.2619], ["H", 0.1667, 0.1667, 0.2619], ["H", 0.3333, 0.5, 0.2619], ["H", 0.5, 0.8333, 0.2619], ["H", 0.5, 0.3333, 0.2619], ["H", 0.6667, 0.6667, 0.2619], ["H", 0.8333, 0.0, 0.2619], ["H", 0.6667, 0.1667, 0.2619], ["H", 0.8333, 0.5, 0.2619], ["H", 0.0, 0.8333, 0.2619], ["H", 0.0, 0.3333, 0.2619], ["Ga", 0.4943, 0.836, 0.6721], ["O", 0.8413, 0.6725, 0.6456], ["O", 0.1637, 0.4407, 0.8539], ["O", 0.9802, 0.9935, 0.6447], ["O", 0.4486, 0.1784, 0.8994], ["Ga", 0.6104, 0.1079, 0.7887], ["Ti", 0.2043, 0.2975, 0.8496], ["O", 0.9847, 0.4904, 0.9639], ["O", 0.7402, 0.1486, 0.7537], ["O", 0.7641, 0.2776, 0.8041], ["O", 0.4934, 0.6771, 0.6955], ["O", 0.3944, 0.3455, 0.8569], ["Ti", 0.8007, 0.1514, 0.8856], ["O", 0.8741, 0.3014, 0.8576], ["O", 0.2349, 0.2366, 0.7498], ["O", 0.9548, 0.5535, 0.8599], ["Ti", 0.7963, 0.0475, 0.7286], ["O", 0.7046, 0.5381, 0.8564], ["O", 0.8198, 0.9857, 0.8985], ["O", 0.1958, 0.037, 0.7014], ["O", 0.1641, 0.4735, 0.695], ["O", 0.5485, 0.4101, 0.7979], ["O", 0.6498, 0.3154, 0.6456], ["O", 0.1743, 0.3338, 0.9644], ["O", 0.629, 0.0464, 0.8619], ["Ti", 0.3223, 0.0035, 0.6781], ["O", 0.6448, 0.4589, 0.6948], ["O", 0.2217, 0.5608, 0.9074], ["O", 0.5878, 0.2671, 0.8482], ["O", 0.8342, 0.3268, 0.6937], ["O", 0.3436, 0.1584, 0.6465], ["Ga", 0.3576, 0.745, 0.8974], ["Ti", 0.4255, 0.2454, 0.8158], ["Ti", 0.8463, 0.0001, 0.6681], ["O", 0.3292, 0.3373, 0.6925], ["Ga", 0.7957, 0.701, 0.8321], ["O", 0.9709, 0.6514, 0.7035], ["Ti", 0.3128, 0.4898, 0.9397], ["O", 0.7179, 0.4329, 0.904], ["O", 0.9794, 0.101, 0.7405], ["Ga", 0.9782, 0.9704, 0.881], ["O", 0.5076, 0.0025, 0.6461], ["Ga", 0.6687, 0.1776, 0.6716], ["O", 0.8131, 0.8768, 0.6999], ["O", 0.3145, 0.138, 0.9615], ["Ga", 0.0111, 0.6659, 0.9485], ["O", 0.6824, 0.8428, 0.9629], ["O", 0.3862, 0.8115, 0.8585], ["Ga", 0.813, 0.4784, 0.7109], ["Ga", 0.5614, 0.873, 0.8416], ["Ga", 0.8747, 0.3416, 0.7702], ["O", 0.4941, 0.0026, 0.9642], ["Ti", 0.803, 0.2975, 0.9407], ["O", 0.595, 0.9377, 0.8013], ["Ti", 0.7483, 0.8898, 0.7932], ["O", 0.6909, 0.812, 0.834], ["O", 0.0418, 0.1427, 0.8618], ["O", 0.6817, 0.331, 0.9639], ["O", 0.5171, 0.732, 0.9091], ["Ga", 0.9983, 0.695, 0.6657], ["O", 0.1624, 0.36, 0.6457], ["Ti", 0.4945, 0.3354, 0.6743], ["O", 0.0019, 0.5102, 0.647], ["Ti", 0.1697, 0.1587, 0.9384], ["O", 0.1659, 0.8441, 0.6471], ["Ti", 0.1632, 0.1798, 0.7132], ["O", 0.0128, 0.6405, 0.9094], ["O", 0.3151, 0.6403, 0.9636], ["O", 0.9313, 0.8026, 0.8616], ["O", 0.6857, 0.1544, 0.9142], ["O", 0.6678, 0.8596, 0.6461], ["Ti", 0.6973, 0.8214, 0.9234], ["O", 0.8452, 0.5522, 0.809], ["O", 0.8305, 0.1699, 0.6454], ["O", 0.1747, 0.8338, 0.9636], ["O", 0.9823, 0.1709, 0.6899], ["O", 0.0159, 0.0345, 0.9639], ["O", 0.0454, 0.3454, 0.7743], ["O", 0.6611, 0.5989, 0.7426], ["Ti", 0.014, 0.3622, 0.6741], ["O", 0.9504, 0.3256, 0.9099], ["Ti", 0.7925, 0.4096, 0.8375], ["O", 0.1155, 0.0252, 0.9105], ["Ti", 0.8497, 0.62, 0.89], ["O", 0.3584, 0.6698, 0.6468], ["O", 0.4714, 0.5036, 0.9615], ["Ti", 0.436, 0.0372, 0.8712], ["O", 0.4542, 0.128, 0.7912], ["O", 0.919, 0.047, 0.7959], ["O", 0.6794, 0.0195, 0.6922], ["O", 0.2712, 0.3298, 0.9156], ["Ga", 0.3356, 0.5062, 0.673], ["Ti", 0.0464, 0.4685, 0.8809], ["O", 0.8338, 0.1825, 0.9649], ["Ti", 0.0895, 0.2049, 0.7775], ["O", 0.7813, 0.7348, 0.7915], ["Ga", 0.3452, 0.9877, 0.9429], ["O", 0.3408, 0.9063, 0.907], ["O", 0.687, 0.8709, 0.7493], ["O", 0.7809, 0.7203, 0.9118], ["O", 0.4994, 0.1688, 0.6906], ["O", 0.3302, 0.0545, 0.8451], ["O", 0.2272, 0.2437, 0.8101], ["Ga", 0.7188, 0.5352, 0.7769], ["O", 0.8069, 0.45, 0.7518], ["Ti", 0.6531, 0.7251, 0.7201], ["Ti", 0.5459, 0.349, 0.881], ["O", 0.477, 0.477, 0.6464], ["O", 0.8573, 0.6712, 0.9644], ["O", 0.3595, 0.8718, 0.6921]]}, "definitions": "The barrier for holes is the channel's valence edge less the insulator's, and that for electrons is the insulator's conduction edge less the channel's. By our own rule, the glass's valence edge passes over one filled level for every 20 anions, which in oxides usually puts it 0.2 to 0.7 eV under the highest, and with nitrogen can put it further. Its conduction edge passes over up to as many empty levels that are spread over fewer than ten atoms.", "run_times": ["r²SCAN and HSE06 on the channel's crystal (8 atoms): 8 s on 16 vCPUs (Intel Xeon).", "melt, quench and vibrations of the glass with PET-MAD, 6 runs (112 atoms): 2,426 to 2,593 s each on 4 vCPUs (AMD EPYC).", "r²SCAN relaxation of the glass in the DFT code, 6 runs (112 atoms): 169 to 519 s each on 16 vCPUs (AMD EPYC).", "levels of the glass in the DFT code, once with HSE06 and twice with dielectric-dependent PBE0, 6 runs (112 atoms): 354 to 638 s each on 16 vCPUs (AMD EPYC).", "melt and quench of the insulator on the channel with PET-MAD, 10 runs (278 atoms): 991 to 1,732 s each on 16 vCPUs (AMD EPYC, Intel Xeon).", "r²SCAN relaxation of the stack in the DFT code, 10 runs (374 atoms): 245 to 573 s each on 16 vCPUs (Intel Xeon)."]}